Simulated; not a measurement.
{"formula": "Y2NiSi", "space_group": "P2_1/m", "property": "relaxed structure and formation energy", "method": {"name": "r²SCAN", "program": "dft", "known_error": "On alloys and other crystals with few anions or none in our tests, it missed measured formation enthalpies by 0.05 eV per atom and volumes by 1.5% on average. Its competing phases and elements may have used one too. Put on one zero, their energies agreed within 0.13 meV per atom in nine of ten, but about one magnetic run in fifty ended in another state."}, "notes": ["A learned potential took the relaxation's first steps, and DFT finished it. No distortion of lower symmetry was looked for, except any that an order of spins or orbitals brings, so the crystal may be unstable against one.", "The hull is built from a list of measured and predicted phases of these elements, in the same method. Most of those were relaxed by a learned potential and then loosely by DFT, which in a few left the potential's cell as it was.", "In our tests the cohesive energies of 22 transition metals missed by 0.4 eV per atom on average, and a compound carries its elements' errors in proportion.", "The states at the Fermi level are averaged over about 0.1 eV.", "A label such as Y1 counts that element's sites, in the structure's order.", "The formation energy is relative to hcp Y (ferromagnetic in r²SCAN, unlike the real metal; the moments lower it by about 40 meV per atom), ferromagnetic fcc Ni and diamond Si.", "Our list of phases has no other structure of this formula, so none was compared."], "values": {"formation_energy_eV_per_atom": -0.667, "energy_above_hull_meV_per_atom": 33, "cohesive_energy_eV_per_atom": 5.06, "band_gap_eV": 0.0, "states_at_fermi_level_per_eV_per_atom": 0.34, "unenhanced_sommerfeld_coefficient_mJ_per_K2_per_mol_of_atoms": 0.81, "density_g_per_cm3": 5.12, "volume_Å3_per_atom": 21.44, "magnetic_order": "none", "dimensions_of_bonding": 3, "is_polar": false, "nearest_neighbours_Å": {"Ni–Si": 2.48, "Y–Ni": 2.88}, "neighbours": {"Y1": "3 Ni (2 at 2.89 and 1 at 2.91 Å), 4 Si (1 at 2.96, 2 at 2.97 and 1 at 3.10 Å) and 5 Y (1 at 3.63, 2 at 3.64 and 2 at 3.69 Å)", "Y2": "4 Ni (2 at 2.88, 1 at 2.92 and 1 at 3.36 Å), 3 Si (1 at 2.94 and 2 at 2.97 Å) and 7 Y (5 at 3.63 and 2 at 3.69 Å)", "Ni": "2 Si at 2.48 Å (111° apart) and 7 Y (6 at 2.88 to 2.92 and 1 at 3.36 Å)", "Si": "2 Ni at 2.48 Å (111° apart) and 7 Y at 2.94 to 3.10 Å"}, "lowest_mixture_of_other_formulas": [{"formula": "Y3NiSi2", "space_group": "Pnma", "share_of_atoms": 0.75, "formation_energy_eV_per_atom": -0.809, "structure_is_by_analogy": true}, {"formula": "YNi", "space_group": "Pnma", "share_of_atoms": 0.25, "formation_energy_eV_per_atom": -0.374, "structure_is_from": "the Materials Project"}], "energy_above_that_mixture_meV_per_atom": 33}, "structure": {"cell": {"a": 5.783, "b": 4.087, "c": 7.733, "beta": 110.2}, "sites": [["Y", "2e", 0.2228, 0.25, 0.4138], ["Y", "2e", 0.2243, 0.25, 0.9452], ["Ni", "2e", 0.6052, 0.25, 0.7772], ["Si", "2e", 0.6532, 0.25, 0.2891]], "relaxed_in": "r²SCAN", "before_relaxation": {"source": "a calculated one from the Alexandria database", "space_group": "P2_1/m", "cell": {"a": 5.782, "b": 4.095, "c": 7.758, "beta": 110.27}, "sites": [["Y", "2e", 0.2205, 0.25, 0.4139], ["Y", "2e", 0.2228, 0.25, 0.9433], ["Ni", "2e", 0.6087, 0.25, 0.7779], ["Si", "2e", 0.6543, 0.25, 0.2895]]}}, "notes_on_the_results": {"notes": ["The relaxed crystal is itself among the listed phases, one from Alexandria.", "No lower state came from starting with parallel spins."]}, "run_times": {"relaxation_and_ground_state": ["The learned potential PET-OMat, first guess at the structure, which DFT may not use (8 atoms): 13 s on 4 vCPUs (Intel Xeon).", "r²SCAN single point, 4 runs (8 atoms): from 11 s to 20 s (both of those: 200 k-points, spin-polarised, light settings) on 4 vCPUs, summing to 63 s.", "r²SCAN single point (8 atoms, 528 k-points): 5 s on 16 vCPUs (AMD EPYC).", "r²SCAN relaxation (8 atoms, 240 k-points, 5 steps): 17 s on 16 vCPUs (Intel Xeon Platinum 8259CL).", "r²SCAN single point with band energies (8 atoms, 270 k-points, bands at 366 k-points): 8 s on 16 vCPUs (AMD EPYC).", "Together these used 13 vCPU-minutes."]}}